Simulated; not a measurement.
{"formula": "Ti5NbC3", "space_group": "C2/m", "property": "plasma frequency and Fermi velocity", "method": {"name": "r²SCAN", "program": "The DFT code and BoltzTraP2 26.3.1", "known_error": "In our tests on 28 metals, its plasma frequencies missed the measured ones by 13% in the median and were mostly too high, most of all in the magnets Fe and FeSn, at 1.7 and 2.6 times the measured."}, "notes": ["BoltzTraP2 interpolated the bands from 5216 irreducible k-points. The sums over the Fermi surface are at 300 K, without spin–orbit coupling. The plasma frequency is Drude's, unscreened. All electrons are taken to have one mean free path λ, which isn't calculated. Correlations that make electrons heavier are left out."], "structure": {"cell": {"a": 9.531, "b": 7.106, "c": 7.824, "beta": 115.09}, "sites": [["Ti", "4g", 0, 0.2995, 0], ["Ti", "4i", 0.2334, 0, 0.0295], ["Ti", "4i", 0.4316, 0, 0.6338], ["Ti", "8j", 0.1684, 0.2018, 0.6699], ["Nb", "4i", 0.0995, 0, 0.3012], ["C", "2a", 0, 0, 0], ["C", "2c", 0, 0, 0.5], ["C", "4i", 0.3341, 0, 0.8346], ["C", "4i", 0.3377, 0, 0.3319]], "relaxed_in": "r²SCAN", "starting_structure": "a calculated one from the Alexandria database"}, "values": {"plasma_frequency_eV": 3.12, "rms_fermi_velocity_1e5_m_per_s": 2.97, "resistivity_times_mean_free_path_1e-16_ohm_m2": 16.1, "lowest_plasma_frequency_eV": 2.87, "highest_plasma_frequency_eV": 3.34, "resistivity_times_mean_free_path_along_best_axis_1e-16_ohm_m2": 13.7, "resistivity_times_mean_free_path_along_worst_axis_1e-16_ohm_m2": 19.1}, "ground_state": {"method": "r²SCAN", "program": "dft", "energy_above_hull_meV_per_atom": 42, "magnetic_order": "none"}, "notes_on_the_results": {"notes": ["The plasma frequency is 3.34 eV at 4° from [101], 3.15 along b and 2.87 at 16° from [10−1], with a root mean square of 3.12. On their own k-mesh, these sums have 0.57 states per eV and atom at the Fermi level.", "The resistivity times λ is 13.7 × 10⁻¹⁶ Ω m² at 2° from [101], 16.4 along b and 19.1 at 15° from [10−1], with a harmonic mean of 16.1."]}, "run_times": {"this_property": ["r²SCAN single point with band energies, 14 runs (18 atoms, 192 k-points): from 24 s (bands at 93 k-points) to 66 s (bands at 1,043 k-points) on 16 vCPUs (AMD EPYC), summing to 10 min.", "BoltzTraP2, band interpolation and Boltzmann transport, 4 runs (18 atoms): from 3 s (9 bands, 93 irreducible k-points) to 14 s (9 bands, 1,842 irreducible k-points) on 4 vCPUs (Intel Xeon), summing to 24 s.", "BoltzTraP2, band interpolation and Boltzmann transport (18 atoms, 9 bands, 5,216 irreducible k-points): 65 s on 32 vCPUs (Intel Xeon).", "Together these used 3.4 vCPU-hours."]}}